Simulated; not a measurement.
{"fragment": "Rh(CH2CHCH2)(CO)2", "formula": "RhC5H5O2", "covered_by": "CH3*, 12 in the cell, or 7.6 a nm²", "face": "MnP-type RhSi(011)", "about": "Part of a network of reactions for the thermal atomic layer deposition of RhSi on itself. The slab was cut from the crystal at rev-vdW-DF2's lattice (a = 5.570, b = 3.107, c = 6.393 Å), and is 7.0 Å thick, with its lowest 50% of atoms held and Si outermost. In rev-vdW-DF2 it had the lowest surface energy of 38 endings of 9 low-index faces that aren't polar, each in its smallest cell, at chemical potentials midway between those of the film's equilibria with its two neighbouring solids. In rev-vdW-DF2's tests of this slab with Cl, CO and an adatom, a finer k-mesh than the energies' moved an energy of adsorption by up to 0.02 eV (1.2%), and more held layers by 0.05 eV (3.8%), where the percentages are of those energies' mean size. The film is taken to be this form of the crystal, though it may grow in another, or be amorphous.", "method": "Plane-wave PAW DFT in our DFT code. rev-vdW-DF2 made the structures and vibrations, from starts that learned potentials proposed, and r²SCAN+rVV10, optB88-vdW and RPBE are single points on those structures. optB88-vdW is close kin to rev-vdW-DF2, so their agreement shows little. RPBE has no dispersion, so it binds large fragments too weakly, to the slab and to each other. A star marks what is adsorbed. Energies are electronic, with no zero-point energy unless they say so. PET-MAD ran with D3 dispersion. The slab is Rh48Si48, with its lowest 48 atoms held, in a cell of 1.58 nm² by 27.5 Å, with a dipole correction. Its k-mesh is 2×2 shifted for structures and 2×2 shifted for energies, which are extrapolated from a Gaussian smearing of 0.2 eV. Each energy had a search for lower electronic states. rev-vdW-DF2's also tested for a magnet, and the other methods have spin only where it found one. In a bond or a structure the slab's atoms are marked (s) and the layer's (l), and z is from the slab's highest atom under the layer alone. Atoms count as bonded within 1.22 times the sum of their covalent radii plus 0.1 Å, and hollows of different stacking aren't told apart. Wavenumbers are with the slab held still, so by the reduced mass the stretch of a bond to one of its atoms is too low, by up to about half where that atom is much the lighter. The layer is held still too, so the stretch of a heavy atom's bond to one of its light atoms can be several times too low. The layer's copies are spectators, and whatever the equation names is added to them. Every structure has that same count, which stay whole on the slab but are arranged anew, and its energy is taken against the layer alone, as its own search arranged it, which needn't be the lowest way. What is added can squeeze the spectators into the rest of a small cell, which can cost more than on a wide face at this coverage. Only a metal atom that is added, bare or in a complex, may bond to spectators, and not if one of its ligands is their like. Any other bond to one counts as another species, and so as another step. Whether such a layer would form, or last at a process's temperature, isn't tested here.", "the_layer_alone_in_rev-vdW-DF2": {"copies_by_their_bonds": {"C to 1 Si": 8, "C to 1 Rh": 4}}, "known_errors": ["Against 9 binding energies of H, O and small molecules on Ru, Rh and Ir, derived from measurements, the mean absolute error was 0.33 eV (29% of the mean size) in rev-vdW-DF2, 0.49 (43%) in r²SCAN+rVV10, 0.33 (29%) in optB88-vdW and 0.29 (25%) in RPBE. In rev-vdW-DF2, all of them were too strong. RPBE's error is mostly that of NH₃ and two alkanes, which it binds too weakly or not at all. In rev-vdW-DF2, 7 differences between them of over 0.2 eV (0.61 on average) were 25% off, and 100% had the right sign. So rev-vdW-DF2 missed our pass mark (0.2 eV and 25%, with differences under 50% off and 85% right in sign). Trends between faces are barely tested. No measured case had a halogen, a precursor or a large ligand, or was on Mo or a compound.", "In all 26 whole reactions that were checked against tabulated enthalpies (of metal halides, carbonyls and RuO₄), all four methods put the way from the gaseous precursor to the film too far uphill, by a mean 1.6 to 1.9 eV a molecule (47% to 57% of the mean size). Their spread doesn't show this error, and how it's shared among the steps is unknown.", "That check is of clean faces. Among spectators only two values were checked, water's binding among O on Ru and CO's barrier to burning among O on Rh (with 0.44 of a layer, against the measured 0.5), and the mean absolute error was 0.18 eV (20% of the mean size) in rev-vdW-DF2, 0.33 (37%) in r²SCAN+rVV10, 0.18 (21%) in optB88-vdW and 0.27 (30%) in RPBE. These are too few for a pass.", "A lower arrangement may exist. A fragment that is no step's reactant has seldom had such a start.", "Of 161 random states and tops on covered faces, a search twice as long from another seed found one lower by over 0.1 eV for 29 (18%), by 1.12 eV at most, and only a higher one for 25. It found one for 1 of the 2 that had none.", "In 14 random cases with no spin in the narrower cells, VASP's r²SCAN+rVV10 gave the saddles' heights over their two ends within 0.008 eV of this program's on average (1.0% of their mean size), and 0.04 eV at worst."], "search": "The learned potential PET-MAD relaxed 56 starts, and then 32 changes to the lowest. The starts brought the free molecule down onto the layer or into a hole in it, or took its poses from the clean face, so a lower form may lie behind a barrier. Some were set aside, as it broke up (3 starts); a spectator rose out of contact with the slab (2 starts). Another learned potential relaxed the lowest again. DFT relaxed 8 of the proposed structures. The given state is from one that was taken from the path of a step.", "reaction": "Rh(CH2CHCH2)(CO)2(g) → Rh(CH2CHCH2)(CO)2*", "its_energy_eV": {"clean": {"rev-vdW-DF2": -2.82, "r²SCAN+rVV10": -3.15, "optB88-vdW": -2.73, "RPBE": -1.04}}, "rise_from_the_clean_face_eV": {"rev-vdW-DF2": 1.92, "r²SCAN+rVV10": 1.93, "optB88-vdW": 2.07, "RPBE": 3.51, "range": "1.59 eV, 67% of their mean size (0.15 eV without RPBE)", "signs": "agree"}, "entrance": {"about": "A rough estimate of what it costs to get through the layer. PET-MAD pressed the molecule through the layer onto the slab and lifted it off in several ways, and DFT relaxed only the highest point of the lowest one or two, with the height of its centre held and springs that keep its bonds from stretching far, which can raise it. A point whose layer then moved by over 0.8 Å is passed over, so the easiest way in may be lower. It lay 2.0 Å from the slab. That is no saddle, it includes any rearranging of the layer, and the factor has no entropy. In rev-vdW-DF2 it takes 0.8 eV/Å to hold it there, so it's on a steep slope, and the top lies elsewhere. The layer moved by up to 0.7 Å in that relaxation, so a point further in may lie higher.", "above_the_free_molecule_eV": {"rev-vdW-DF2": 0.53, "r²SCAN+rVV10": 0.38, "optB88-vdW": 0.38, "RPBE": 2.71, "range": "2.33 eV, 233% of their mean size (0.15 eV without RPBE)", "signs": "agree"}, "°C": [200, 300, 400], "log10_Boltzmann_factor": {"rev-vdW-DF2": [-5.6, -4.7, -4.0], "r²SCAN+rVV10": [-4.1, -3.4, -2.9], "optB88-vdW": [-4.0, -3.3, -2.8], "RPBE": [-28.9, -23.9, -20.3], "range": [24.9, 20.6, 17.5], "range_without_RPBE": [1.6, 1.4, 1.2]}}, "in_rev-vdW-DF2": {"bonded": "Rh to 4 Rh and 2 Si; C to 1 Si; C to 1 Rh (×2)", "bonded_on_the_clean_face": "Rh to 4 Rh and 2 Si; C to 1 Si; C to 1 Rh (×2)", "bonds_to_the_slab_Å": {"Rh1–Si(s)": [2.37, 2.46], "Rh1–Rh(s)": [2.75, 2.81, 2.84, 2.91], "C2–Si(s)": [1.94], "C10–Rh(s)": [2.07], "C12–Rh(s)": [2.03]}, "own_bonds_Å": {"Rh1–C5": 2.36, "C2–C5": 1.49, "Rh1–C7": 2.31, "C5–C7": 1.38, "Rh1–C10": 2.01, "C10–O11": 1.19, "Rh1–C12": 2.0, "C12–O13": 1.19}, "bader_charge_e": -1.39, "bader_charges_e": {"Rh1": -0.08, "C2": -0.58, "C5": -0.07, "C7": -0.08, "C10": 0.76, "O11": -1.14, "C12": 0.75, "O13": -1.13}, "work_function_eV": {"the_layer_alone": 4.35, "with_it": 4.37}, "to_the_nearest_spectators_Å": ["H6–H(l) 1.95", "H9–H(l) 2.08", "O13–H(l) 2.14"]}, "run_times": ["a search for a fragment's layers with the learned potential PET-MAD (176 atoms): 6,219 s on 16 vCPUs (AMD EPYC).", "anneals by molecular dynamics, and relaxations with a learned potential, and not DFT (144 atoms): 70 s on one shared H100.", "relaxations with a learned potential, and not DFT, 2 runs (144 to 157 atoms): 1 to 2 s each on one shared H100.", "rev-vdW-DF2 relaxation of a slab in our DFT code, 13 runs (144 to 157 atoms): 134 to 621 s each on 16 vCPUs (AMD EPYC, Intel Xeon).", "rev-vdW-DF2 single point on a slab in our DFT code, with a search for lower electronic states, 8 runs (144 to 157 atoms): 41 to 626 s each on 16 vCPUs (AMD EPYC, Intel Xeon).", "a search for a fragment's poses with the learned potential PET-MAD (109 atoms): 1,769 s on 16 vCPUs (AMD EPYC).", "a search for a fragment's poses among spectators with the learned potential PET-MAD (157 atoms): 2,293 s on 16 vCPUs (Intel Xeon).", "r²SCAN+rVV10 single point on a slab in our DFT code, with a search for lower electronic states, 4 runs (144 to 157 atoms): 160 to 239 s each on 16 vCPUs (AMD EPYC).", "optB88-vdW single point on a slab in our DFT code, with a search for lower electronic states, 4 runs (144 to 157 atoms): 74 to 166 s each on 16 vCPUs (AMD EPYC, Intel Xeon).", "RPBE single point on a slab in our DFT code, with a search for lower electronic states, 4 runs (144 to 157 atoms): 32 to 49 s each on 16 vCPUs (AMD EPYC).", "rev-vdW-DF2 force constants of an adsorbate by finite differences in our DFT code, 3 runs (157 atoms): 559 to 1,107 s each on 16 vCPUs (AMD EPYC).", "rev-vdW-DF2 relaxation with a molecule's height held in our DFT code, with the learned potential PET-MAD choosing the steps (157 atoms): 448 s on 16 vCPUs (AMD EPYC)."]}